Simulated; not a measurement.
{"formula": "Cu2MgSnTe4", "space_group": "I-4", "property": "point defect", "of": {"defect": "Te vacancy"}, "method": {"name": "DD-RSH-CAM supercell at one k-point, with the atoms held where r²SCAN+rVV10 left them after a search in PBEsol, and corrected for its size", "program": "VASP 6.6.1, with our DFT code for the band gap and the permittivities, and pydefect 0.10.1 for the correction", "known_error": "Seven anion vacancies' levels were 0.2 eV from measured ones on average."}, "notes": ["Those differ slightly, which adds to the error of any difference between the runs, and can by itself fail a check.", "The remaining notes are on the crystal's structure and ground state.", "The ground state's two gaps alone don't show whether spin–orbit coupling has inverted the bands.", "r²SCAN+rVV10 puts Cu's and Ag's filled d levels too high, so such a compound's gap is typically 0.6 to 1.1 eV too narrow, and can close.", "With spin–orbit coupling a gap in r²SCAN+rVV10 is usually too narrow, unless the bands are inverted, so it needn't be nearer the real one than the gap without."], "caution": "Some of these results are doubtful; see the notes after them.", "structure": {"cell": {"a": 6.178, "c": 12.358}, "sites": [["Cu", "2a", 0, 0, 0], ["Cu", "2c", 0, 0.5, 0.25], ["Mg", "2b", 0, 0, 0.5], ["Sn", "2d", 0, 0.5, 0.75], ["Te", "8g", 0.2196, 0.2509, 0.1233]], "relaxed_in": "r²SCAN+rVV10", "starting_structure": "a calculated one from the Open Quantum Materials Database"}, "values": {"host_band_gap_eV": 0.9, "stable_charges": [0], "further_charges_may_be_stable": true, "transition_levels": []}, "ground_state": {"method": "r²SCAN+rVV10", "program": "our DFT code", "energy_above_hull_meV_per_atom": 30, "magnetic_order": "none"}, "notes_on_the_results": {"notes": ["Charges from +2 to 0 were calculated, in a supercell of 48 atoms whose images lie 11.6 Å apart. There, at one mean-value k-point, away from Γ, VASP relaxed six defect structures with PBEsol, and then, with r²SCAN+rVV10, the best at each charge that the defect held. A relaxation stops, often at its first step in the second functional, once it is predicted to gain under 4 meV more in the first or 8 meV in the second, and that gain is counted. One that runs out of steps may have up to 50 meV left. The size correction (after Kumagai and Oba) uses a static permittivity of 11.8 to 12.0 by axis, from our DFT code's perturbation theory with r²SCAN. That functional gives this crystal a direct gap of only 0.30 eV, so the permittivity is a rough one, from a coarse k-mesh that avoids the points of high symmetry.", "VASP then ran DD-RSH-CAM on one of the defect's structures and on the perfect cell, with the atoms held. Those are the states that were stable in r²SCAN or might become so, and the hybrid hasn't tested any other charge. The valence-band top is the perfect cell's highest level, moved by r²SCAN's step from its k-point to the true top, and the gap of 0.9 eV is DD-RSH-CAM's by our DFT code. These values leave out spin–orbit coupling, which narrows the ground state's gap by 0.15 eV. DD-RSH-CAM's share of exact exchange falls from 100% at short range to 8% at long range, which is the inverse of the crystal's electronic permittivity, and is half way between at 0.4 Å. In our tests DD-RSH-CAM gives Cu₂O its measured gap, but makes those of CuCl, CuBr and CuI 0.5 to 0.8 eV too wide.", "The defect is neutral at every Fermi level, with no level found in the gap. No positive state was found to be stable in the gap. No negative state was found to be stable in the gap.", "Counting from the valence-band top, the study from r²SCAN+rVV10's energies, in HSE06's gap of 0.7 eV, has no level in the gap.", "At a charge of 0, its 2 nearest Cu (at first 2.57 Å away) move about 0.6 Å outwards, its nearest Mg (at first 2.77 Å away) moves about 0.05 Å outwards, and its nearest Sn (at first 2.80 Å away) moves about 0.6 Å inwards.", "No run was made at a negative charge, since the search stops where PBEsol shows no level of the defect's own for more electrons, so such a state isn't ruled out."]}, "run_times": {"this_property": ["Our DFT code, r²SCAN DFPT permittivity and Born charges with their ground state (8 atoms, 144 k-points, 10×10×10 k-mesh for the density and further k-points of its own for the field's response): 2.4 min on 16 vCPUs (AMD EPYC).", "Our DFT code, RPA@r²SCAN dielectric matrix at one q-point with its ground state (8 atoms, 4 k-points, 984 empty bands, 150 eV screening cutoff): 47 s on 16 vCPUs (Intel Xeon).", "Our DFT code, DD-RSH-CAM single point, 2 runs (8 atoms, 75 k-points): 83 to 96 s each on 16 vCPUs (Intel Xeon).", "Our DFT code, DD-RSH-CAM's screened stand-in single point with band energies, 2 runs (8 atoms, 75 k-points): 2.1 min (bands at 2 k-points) and 3.5 min (bands at 3 k-points) on 16 vCPUs (Intel Xeon).", "Our DFT code, r²SCAN single point, 2 runs (8 atoms): 8 s (36 k-points) and 13 s (144 k-points) on 4 vCPUs (AMD EPYC).", "Our DFT code, r²SCAN single point with band energies, 3 runs (8 atoms, 5×5×5 k-mesh): from 11 s (bands at 3 k-points) to 29 s (bands at 80 k-points) on 4 vCPUs (AMD EPYC), summing to 53 s.", "Our DFT code, HSE06 single point with band energies, 2 runs (8 atoms, 75 k-points): 70 s (bands at 3 k-points) and 91 s (bands at 2 k-points) on 16 vCPUs.", "Our DFT code, HSE06 single point (8 atoms, 75 k-points): 54 s on 16 vCPUs (Intel Xeon).", "Our DFT code, r²SCAN single point with band energies (8 atoms, 75 k-points, bands at 4 k-points): 14 s on 4 vCPUs (Intel Xeon).", "Our DFT code, r²SCAN DFPT permittivity and Born charges with their ground state (8 atoms, 32 k-points): 14 min on 4 vCPUs (Intel Xeon).", "Our DFT code, r²SCAN DFPT Γ-point phonons with their ground state (8 atoms, 32 k-points): 14 min on 16 vCPUs (Intel Xeon).", "pydefect, finite-size charge corrections, 3 runs: 3 to 4 s each on 4 vCPUs, summing to 10 s.", "Its runs, timed or not, include those on the perfect crystal, and the semilocal search for the defect's structures."]}}